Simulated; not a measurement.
{"material": "amorphous SiO₂/largely crystalline HfO₂ with an oxide layer of 50% Al and 50% Mg", "family": "dipole layers between amorphous silica and largely crystalline hafnia", "design": {"dopant": "Al", "codopant": "Mg", "share": 50}, "added_cations_1e14_per_cm2": {"Al": 3.63, "Mg": 3.63}, "method": "Learned potentials made this structure. NEP89 quenched the two films, and PET-MAD relaxed them, and then, with every mass set to 25 u, melted the middle of the stack at 5000 K, held it at 3200 K for 4.5 ps, cooled it to 1400 K in 9 ps and then to 100 K, and relaxed it. r²SCAN at 500 eV (PAW, Γ point, dipole correction) then relaxed it for up to 12 steps, towards 0.12 eV/Å. Atoms tagged 0 stayed where the potentials put them, and those tagged 2 moved as one body. The undoped stacks' and crystalline oxides' values were calculated beforehand in the DFT code, with the same PAW files. A threshold shift is the vacuum step of a blank, which is the same stack with a layer of HfO₂, less this stack's.", "check_against_measurements": "This method missed its check: for six elements, differences between mean shifts were 0.32 V off, where 0.25 was allowed and predicting no change gives 0.44. That supports a large change's direction, and not its size. The other quantities are unchecked. Measured with Al alone, in other stacks: +40 mV for each 10¹⁴/cm² (Suarez-Segovia et al., IEEE Electron Device Letters), and +0.12 V for 0.56 nm of its oxide (Zheng et al., IEEE Transactions on Electron Devices, 2022).", "limits": "There is no silicon channel, gate metal or fixed charge, and the layer was put at the interface by hand. The potentials have no explicit long-range electrostatics. PET-MAD's energies favour large dipoles more than r²SCAN's do, so it probably exaggerates differences between layers. The slab's free faces can set its gap. The melt's height is fixed by an assumed volume for each oxide, which the added thickness mostly repeats.", "note": "This is one small glass. Its step scatters from glass to glass by 0.6 to 1.2 V, depending on the layer, so only the mean of many is a prediction. A state's shares are as the DFT code divides it among the atoms, and another division would give other shares.", "zero_of_the_shifts": "The blank only adds HfO₂ to HfO₂, which should shift nothing, yet its vacuum step lies 0.26 ± 0.05 V from that of the stack with no layer, for an unknown cause. So the zero of these shifts is unsure by about that much, and those from the blank were mostly more negative than the measured ones.", "threshold_shift_of_all_cells_V": {"mean": -0.264, "standard_error": 0.083, "cells": 128, "mean_from_the_stack_with_no_layer": 0.0}, "r2SCAN": {"vacuum_step_hafnia_less_silica_eV": -2.338, "slab_gap_eV": 3.369, "highest_filled_state_shares": {"O": 0.95, "Si": 0.02, "Hf": 0.0, "Al": 0.02, "Mg": 0.0}, "lowest_empty_state_shares": {"O": 0.4, "Si": 0.0, "Hf": 0.59, "Al": 0.0, "Mg": 0.0}, "threshold_shift_V": 0.716, "largest_force_left_eV_per_angstrom": 0.092, "dopants": {"Al": {"effective_coordination_number": 3.9, "oxygen_bond_angstrom": 1.771, "share_of_its_oxygens_on_Si": 0.5, "share_of_its_oxygens_on_Hf": 0.5}, "Mg": {"effective_coordination_number": 4.34, "oxygen_bond_angstrom": 2.051, "share_of_its_oxygens_on_Si": 0.31, "share_of_its_oxygens_on_Hf": 0.85}}, "Si_O_Si_bridges": 40, "oxygens_on_one_Si": 16, "O_O_bonds": 0}, "structure_from_the_learned_potentials": {"cell_angstrom": [10.5, 10.5, 28.0], "elements": "O Si O Si O O O Si Si Si Si O O O O O O O Si O O O O O O O O Si Si O O O Si Si Si Si O O O O O Si O Si Si O O Si O O O Si Si Si O O Si O O O O O O O O O O Si Si O O Si O O O O Hf O Hf O Hf O O O O O O O Hf O O O O Hf O Hf Hf Hf Hf Hf O O O O O O O O Hf Hf O O O O O O O O Hf Hf O O Hf O Hf O O Hf O Hf O Hf O O Hf O Hf O Hf Hf O Hf O O O Al Al Mg O Al O Al O O Mg O O O O O Mg Mg", "tags": "111000110111011110001100110111010010110011110001111000000001000001000001122112111111121221121221221122221211112111222112122222222112112122121122111111111111111111", "positions_angstrom": [[5.246, 6.364, 11.566], [6.908, 2.766, 18.182], [6.749, 2.136, 10.128], [8.991, 2.382, 6.269], [5.299, 9.043, 7.169], [9.316, 6.219, 5.184], [1.436, 8.765, 12.214], [9.657, 1.497, 11.04], [4.609, 7.704, 7.752], [1.82, 3.113, 10.705], [6.939, 2.282, 11.754], [1.745, 10.106, 9.931], [9.418, 9.768, 7.531], [0.329, 2.555, 10.879], [7.105, 5.327, 9.648], [0.468, 5.968, 12.23], [4.266, 5.177, 9.482], [3.86, 3.095, 8.057], [1.38, 1.75, 6.628], [6.755, 5.609, 5.176], [8.282, 6.344, 18.43], [4.534, 7.759, 9.361], [10.026, 8.776, 5.182], [5.055, 3.831, 5.917], [8.56, 2.127, 12.021], [8.988, 0.998, 9.654], [8.08, 2.36, 7.623], [2.009, 5.656, 12.026], [7.943, 7.48, 13.354], [7.882, 6.294, 12.162], [10.437, 7.407, 7.381], [6.362, 0.984, 12.632], [5.292, 5.45, 5.85], [2.692, 6.386, 6.2], [2.61, 0.805, 9.301], [8.342, 5.941, 8.809], [2.661, 6.591, 10.863], [9.59, 5.875, 9.865], [0.071, 2.704, 6.542], [8.96, 0.892, 5.565], [1.82, 4.072, 9.416], [0.72, 9.446, 10.958], [2.301, 4.072, 11.89], [6.882, 10.398, 13.767], [9.948, 10.167, 6.033], [8.339, 5.241, 7.368], [8.464, 3.611, 5.35], [7.601, 1.475, 8.912], [5.844, 10.158, 14.98], [9.407, 7.986, 12.874], [5.03, 5.944, 14.692], [4.161, 2.634, 6.535], [5.199, 0.071, 7.684], [8.218, 5.172, 5.749], [0.951, 0.298, 6.03], [2.693, 2.35, 5.863], [10.4, 7.28, 5.75], [2.547, 5.174, 7.294], [3.906, 0.121, 8.662], [10.224, 8.578, 9.952], [8.208, 7.57, 8.65], [5.4, 6.366, 7.216], [3.919, 6.022, 5.166], [6.625, 0.3, 8.391], [1.715, 1.569, 8.192], [2.854, 1.872, 10.506], [4.995, 1.237, 6.557], [9.597, 8.398, 8.381], [3.162, 4.442, 8.621], [3.12, 7.67, 7.094], [1.366, 6.71, 5.349], [4.215, 6.536, 10.38], [3.499, 8.771, 14.556], [1.821, 9.741, 22.829], [1.822, 6.243, 22.834], [3.155, 6.123, 18.365], [1.839, 7.98, 14.032], [1.819, 2.741, 22.83], [3.917, 1.082, 18.713], [5.486, 6.291, 19.218], [4.49, 4.598, 18.573], [6.426, 3.742, 12.108], [10.483, 2.033, 14.476], [0.275, 6.021, 19.047], [4.657, 0.775, 16.992], [4.226, 4.494, 20.82], [7.387, 1.565, 17.19], [9.476, 4.499, 20.819], [2.972, 7.992, 22.405], [0.63, 9.233, 15.023], [10.459, 9.851, 19.16], [9.479, 7.991, 20.821], [6.757, 4.297, 17.69], [2.968, 0.992, 22.402], [6.747, 0.994, 21.017], [8.824, 2.298, 15.565], [0.386, 9.741, 21.3], [5.637, 6.243, 21.304], [1.041, 10.03, 16.924], [4.416, 7.93, 18.542], [9.473, 0.998, 20.817], [1.501, 4.494, 21.015], [9.512, 9.745, 22.768], [9.51, 2.746, 22.77], [2.71, 6.132, 13.413], [9.514, 6.243, 22.776], [1.593, 3.478, 16.551], [5.454, 8.173, 16.916], [9.069, 8.109, 18.738], [6.557, 5.13, 15.681], [6.751, 4.495, 21.014], [10.302, 0.134, 11.741], [5.535, 2.576, 19.064], [5.088, 9.791, 19.158], [4.222, 0.993, 20.82], [7.073, 6.243, 22.833], [4.263, 9.744, 22.778], [9.287, 3.763, 16.867], [3.238, 4.962, 15.106], [8.218, 0.994, 22.402], [0.171, 2.814, 19.135], [4.263, 6.241, 22.773], [8.222, 7.992, 22.404], [1.506, 7.993, 21.014], [2.969, 4.491, 22.404], [7.07, 2.745, 22.831], [6.753, 7.992, 21.016], [5.633, 2.744, 21.304], [7.072, 9.742, 22.831], [9.104, 0.876, 18.73], [7.521, 6.801, 14.786], [5.634, 9.742, 21.305], [3.121, 3.072, 18.817], [1.825, 6.424, 15.718], [0.383, 2.744, 21.301], [4.59, 4.467, 16.586], [8.22, 4.494, 22.403], [1.497, 0.992, 21.013], [9.206, 4.58, 18.665], [0.385, 6.244, 21.304], [7.366, 3.556, 14.922], [1.459, 6.867, 17.6], [4.228, 7.999, 20.823], [4.26, 2.743, 22.772], [6.938, 8.802, 13.216], [1.614, 2.37, 15.153], [9.583, 6.627, 11.461], [5.329, 7.992, 14.886], [8.13, 2.756, 19.246], [6.611, 5.299, 11.31], [9.983, 0.892, 16.936], [1.571, 2.674, 18.086], [10.397, 8.15, 17.266], [2.002, 0.905, 18.18], [6.262, 10.09, 17.114], [8.292, 0.426, 14.404], [2.12, 0.736, 15.594], [2.501, 8.62, 17.775], [2.881, 3.247, 14.33], [7.919, 9.717, 18.38], [3.93, 0.098, 15.3], [10.137, 10.464, 13.817]]}, "structure_after_r2SCAN": {"cell_angstrom": [10.5, 10.5, 28.0], "elements": "O Si O Si O O O Si Si Si Si O O O O O O O Si O O O O O O O O Si Si O O O Si Si Si Si O O O O O Si O Si Si O O Si O O O Si Si Si O O Si O O O O O O O O O O Si Si O O Si O O O O Hf O Hf O Hf O O O O O O O Hf O O O O Hf O Hf Hf Hf Hf Hf O O O O O O O O Hf Hf O O O O O O O O Hf Hf O O Hf O Hf O O Hf O Hf O Hf O O Hf O Hf O Hf Hf O Hf O O O Al Al Mg O Al O Al O O Mg O O O O O Mg Mg", "tags": "111000110111011110001100110111010010110011110001111000000001000001000001122112111111121221121221221122221211112111222112122222222112112122121122111111111111111111", "positions_angstrom": [[5.198, 6.402, 11.568], [6.888, 3.02, 18.049], [6.749, 2.19, 10.077], [8.991, 2.382, 6.269], [5.299, 9.043, 7.169], [9.316, 6.219, 5.184], [1.442, 8.759, 12.134], [9.651, 1.53, 11.002], [4.609, 7.704, 7.752], [1.832, 3.118, 10.69], [6.935, 2.352, 11.69], [1.71, 10.125, 9.901], [9.418, 9.768, 7.531], [0.339, 2.567, 10.867], [7.086, 5.354, 9.632], [0.416, 5.868, 12.214], [4.253, 5.181, 9.496], [3.86, 3.095, 8.057], [1.38, 1.75, 6.628], [6.755, 5.609, 5.176], [8.254, 6.633, 18.267], [4.514, 7.764, 9.36], [10.026, 8.776, 5.182], [5.055, 3.831, 5.917], [8.557, 2.194, 11.969], [8.978, 0.998, 9.641], [8.08, 2.36, 7.623], [1.973, 5.66, 12.012], [7.972, 7.557, 13.277], [7.838, 6.362, 12.11], [10.437, 7.407, 7.381], [6.36, 1.052, 12.555], [5.292, 5.45, 5.85], [2.692, 6.386, 6.2], [2.61, 0.808, 9.294], [8.342, 5.941, 8.809], [2.608, 6.592, 10.837], [9.59, 5.857, 9.853], [0.071, 2.704, 6.542], [8.96, 0.892, 5.565], [1.815, 4.062, 9.398], [0.687, 9.468, 10.926], [2.317, 4.084, 11.868], [6.922, 10.515, 13.699], [9.948, 10.167, 6.033], [8.339, 5.241, 7.368], [8.464, 3.611, 5.35], [7.596, 1.479, 8.893], [5.844, 10.293, 14.881], [9.46, 7.957, 12.802], [4.966, 6.161, 14.704], [4.161, 2.634, 6.535], [5.199, 0.071, 7.684], [8.218, 5.172, 5.749], [0.951, 0.298, 6.03], [2.693, 2.35, 5.863], [10.4, 7.28, 5.75], [2.547, 5.174, 7.294], [3.906, 0.121, 8.662], [10.201, 8.586, 9.944], [8.208, 7.57, 8.65], [5.4, 6.366, 7.216], [3.919, 6.022, 5.166], [6.625, 0.3, 8.391], [1.715, 1.569, 8.192], [2.858, 1.866, 10.51], [4.995, 1.237, 6.557], [9.597, 8.398, 8.381], [3.162, 4.442, 8.621], [3.12, 7.67, 7.094], [1.366, 6.71, 5.349], [4.166, 6.549, 10.376], [3.458, 8.949, 14.461], [1.774, 10.021, 22.685], [1.774, 6.523, 22.69], [3.128, 6.358, 18.139], [1.808, 8.099, 13.981], [1.772, 3.02, 22.686], [3.896, 1.351, 18.552], [5.433, 6.558, 19.084], [4.437, 4.86, 18.457], [6.409, 3.799, 12.062], [10.496, 2.278, 14.358], [0.226, 6.296, 18.923], [4.625, 1.018, 16.835], [4.179, 4.773, 20.676], [7.37, 1.824, 17.059], [9.428, 4.778, 20.675], [2.924, 8.271, 22.261], [0.626, 9.431, 14.907], [10.426, 10.125, 19.029], [9.432, 8.27, 20.676], [6.841, 4.569, 17.594], [2.921, 1.271, 22.258], [6.699, 1.273, 20.872], [8.818, 2.537, 15.435], [0.338, 10.021, 21.156], [5.589, 6.522, 21.16], [1.024, 10.273, 16.792], [4.364, 8.194, 18.405], [9.425, 1.277, 20.673], [1.454, 4.773, 20.871], [9.465, 10.025, 22.624], [9.463, 3.025, 22.626], [2.662, 6.204, 13.383], [9.466, 6.522, 22.632], [1.639, 3.728, 16.394], [5.421, 8.416, 16.814], [9.03, 8.382, 18.6], [6.539, 5.308, 15.584], [6.703, 4.774, 20.87], [10.291, 0.17, 11.727], [5.507, 2.842, 18.912], [5.042, 10.061, 19.017], [4.175, 1.272, 20.676], [7.026, 6.522, 22.689], [4.216, 10.024, 22.634], [9.315, 4.004, 16.731], [3.189, 5.099, 15.099], [8.17, 1.273, 22.258], [0.143, 3.096, 18.989], [4.216, 6.52, 22.629], [8.175, 8.272, 22.26], [1.458, 8.272, 20.87], [2.921, 4.77, 22.26], [7.022, 3.024, 22.687], [6.706, 8.271, 20.872], [5.585, 3.024, 21.16], [7.024, 10.021, 22.686], [9.079, 1.142, 18.585], [7.549, 6.9, 14.718], [5.586, 10.021, 21.161], [3.077, 3.341, 18.712], [1.733, 6.618, 15.633], [0.336, 3.023, 21.157], [4.63, 4.558, 16.509], [8.173, 4.773, 22.259], [1.45, 1.272, 20.869], [9.13, 4.84, 18.514], [0.338, 6.524, 21.16], [7.328, 3.727, 14.812], [1.396, 7.133, 17.48], [4.18, 8.278, 20.679], [4.212, 3.022, 22.628], [7.029, 8.927, 13.165], [1.636, 2.577, 15.012], [9.575, 6.607, 11.442], [5.268, 8.171, 14.803], [8.097, 3.0, 19.129], [6.571, 5.359, 11.278], [9.971, 1.14, 16.795], [1.547, 2.948, 17.95], [10.357, 8.429, 17.137], [1.978, 1.185, 18.026], [6.228, 10.328, 16.981], [8.304, 0.598, 14.353], [2.099, 0.936, 15.438], [2.461, 8.874, 17.652], [2.969, 3.402, 14.251], [7.884, 9.987, 18.249], [3.925, 0.319, 15.124], [10.188, 10.755, 13.792]]}, "run_times": ["melt and quench of 2 cells with the learned potential PET-MAD, 64 runs (162 atoms): 2,383 to 5,736 s each on 4 vCPUs (AMD EPYC, Intel Xeon).", "r²SCAN relaxation, 128 runs (162 atoms): 90 to 1,083 s each on 16 vCPUs (AMD EPYC, Intel Xeon).", "HSE06 single point, 4 runs (162 atoms): 473 to 665 s each on 16 vCPUs (AMD EPYC, Intel Xeon)."]}